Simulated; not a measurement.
{"series": "The resistivity of foreign atoms on the Ti site 6g of Ti5Si3", "what_changes": "the foreign element", "about": "These values are gathered from the members' own records, and the series may have further members that aren't given here. A pair of members is compared in the methods that have both. The methods disagree on it if two put it in opposite orders, each by more than any stated margin, and it's otherwise too close to tell if one is within that margin. Signs are counted likewise. A percentage is null where the mean size is within the margin. Agreement between methods doesn't show that they're right.", "quantities": [{"quantity": "the added resistivity in the dilute limit, in µΩ·cm per at.%, as a mean over directions", "methods_and_checks": ["The cold residual resistivity of a lone relaxed defect, by plane-wave PAW DFT, with no spin–orbit coupling. This method passed its lab check on elemental metals. The main method differed from the measured residual resistivities of 67 solutes and vacancies, in 12 elemental metals, by 30% on average, where our limit for passing is 35%. The 6 vacancies were off by a factor of 1.6 on average (5 too high), and the 12 solutes in cobalt by a factor of 1.6 on average (11 too low). The worst was a magnetic solute, too low by a factor of 4.9 in r²SCAN, but within a quarter in three other functionals. The main method differed from 6 less certain values, among them Ru's only two, by a factor of 2.3 on average. We found no measurement for Rh, Ir or a compound."], "members": [{"member": "C beside a vacancy on the Ti site 6g", "note": "Defects add very much in this crystal, as they do in semimetals. The value is only the slope at vanishing concentration, with the pure, cold crystal's Fermi level. A whole at.% would shift and blur the bands, and may add far less, as it may at room temperature. In r²SCAN it lies 0.7 eV above two separate defects, C between the sites and a vacancy on the Ti site 6g, so it's probably only metastable against parting into those.", "r²SCAN": 101.0, "PBEsol": 97.5, "RPBE": 101.0, "LAK": 104.0}, {"member": "N in a hole 2.4 Å from a vacancy on the Ti site 6g", "note": "Defects add very much in this crystal, as they do in semimetals. The value is only the slope at vanishing concentration, with the pure, cold crystal's Fermi level. A whole at.% would shift and blur the bands, and may add far less, as it may at room temperature. In r²SCAN it lies 0.3 eV above two separate defects, N between the sites and a vacancy on the Ti site 6g, so it's probably only metastable against parting into those.", "r²SCAN": 87.2, "PBEsol": 84.5, "RPBE": 87.3, "LAK": 89.0}, {"member": "O bound to a vacancy on the Ti site 6g", "note": "Defects add very much in this crystal, as they do in semimetals. The value is only the slope at vanishing concentration, with the pure, cold crystal's Fermi level. A whole at.% would shift and blur the bands, and may add far less, as it may at room temperature.", "r²SCAN": 77.0, "PBEsol": 75.0, "RPBE": 77.4, "LAK": 78.5}, {"member": "Cl bound to a vacancy on the Ti site 6g", "note": "Defects add very much in this crystal, as they do in semimetals. The value is only the slope at vanishing concentration, with the pure, cold crystal's Fermi level. A whole at.% would shift and blur the bands, and may add far less, as it may at room temperature.", "r²SCAN": 79.2, "PBEsol": 77.0, "RPBE": 79.2, "LAK": 80.4}], "agreement": {"margin": 0.1, "all methods": {"on_each_member's_sign": {"agree": 4, "disagree": 0}, "on_each_pair's_order": {"agree": 6, "disagree": 0}}, "PBEsol against r²SCAN": {"on_each_member's_sign": {"agree": 4, "disagree": 0}, "on_each_pair's_order": {"agree": 6, "disagree": 0}, "mean_difference": -2.6, "mean_absolute_difference_as_percent_of_the_mean_size": 3.0, "mean_absolute_difference_in_changes_between_members_as_percent_of_their_mean_size": 6.2}, "RPBE against r²SCAN": {"on_each_member's_sign": {"agree": 4, "disagree": 0}, "on_each_pair's_order": {"agree": 6, "disagree": 0}, "mean_difference": 0.125, "mean_absolute_difference_as_percent_of_the_mean_size": 0.1, "mean_absolute_difference_in_changes_between_members_as_percent_of_their_mean_size": 1.6}, "LAK against r²SCAN": {"on_each_member's_sign": {"agree": 4, "disagree": 0}, "on_each_pair's_order": {"agree": 6, "disagree": 0}, "mean_difference": 1.88, "mean_absolute_difference_as_percent_of_the_mean_size": 2.2, "mean_absolute_difference_in_changes_between_members_as_percent_of_their_mean_size": 7.1}}}]}